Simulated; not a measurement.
{"formula": "CH10Cl3MnNO2", "space_group": "P2_1/c", "property": "orbital make-up of the electronic states", "method": {"name": "r²SCAN+U+rVV10 (U = 1.7 eV on Mn), with Löwdin's projections of the states", "program": "our DFT code", "known_error": "In our tests on eleven compounds of Cr to Ni, VASP's U, which acts on other orbitals than our DFT code's, gave the d states 1 to 9 points more of the valence edge, in one made the lowest empty state another band's, and moved the d states' centre up by up to 0.4 eV and the anion's p down by up to 0.6 in the five where those were compared, while another choice of orbitals often changes a share by 10 to 60% of itself."}, "notes": ["Our DFT code projects the states on free atoms' orbitals, made orthogonal by Löwdin's method, and our own script averages over energy, so counts and shares are approximate.", "A shell's centre is the mean energy of the middle 80% of its filled states, over all its element's atoms, and its marks are the means around their 10% and 90% points. Its count includes its share of the bonds, so a formally empty shell has one too.", "What a shell has below the lowest energy that is counted, as in the 2s bands of N, O and F, is left out, so its count can be short.", "Energies are from the valence-band top, and states are counted down to −12 eV. A shell may have gaps between its marks, so its centre is a mean and needn't be a level. Weight in a distant band can pull a mark far out, and the centre too.", "The U lowers the filled states of the shell that it acts on and raises the empty ones, so these figures depend on its size.", "The shares of the highest filled and the lowest empty state are means over any states that are degenerate with them. Those within 0.3 eV can differ, since a flatter band nearby can outweigh that state.", "The rest of the states lies in shells that aren't named, such as most elements' outer s, or in no orbital, as between the atoms. At the lowest empty state it is so large that the named shells are a poor description. Most metals' empty p shells aren't projected on, so their neighbours' counts and shares take in part of that weight.", "The remaining notes are on the crystal's structure and ground state.", "In our tests on oxides of divalent Mn or Ni, the gap in r²SCAN with a U was mostly too narrow, by up to 1.8 eV.", "r²SCAN+U+rVV10 can choose the wrong magnetic order, or give one to a crystal that really has none."], "values": {"filled_shells": {"N 2p": {"electrons_per_atom": 3.7, "centre_eV": -7.77, "lower_mark_eV": -8.7, "upper_mark_eV": -4.7}, "H 1s": {"electrons_per_atom": 0.5, "centre_eV": -6.5, "lower_mark_eV": -8.7, "upper_mark_eV": -4.0}, "Mn 3d": {"electrons_per_atom": 5.2, "centre_eV": -2.2, "lower_mark_eV": -3.9, "upper_mark_eV": -0.1}, "C 2p": {"electrons_per_atom": 3.1, "centre_eV": -5.11, "lower_mark_eV": -7.9, "upper_mark_eV": -4.1}, "O 2p": {"electrons_per_atom": 5.0, "centre_eV": -5.1, "lower_mark_eV": -8.3, "upper_mark_eV": -2.2}, "Cl 3p": {"electrons_per_atom": 5.7, "centre_eV": -1.91, "lower_mark_eV": -3.3, "upper_mark_eV": -0.9}}, "shares_within_0.3_eV_of_the_valence_band_top_percent": {"Cl 3p": 46, "Mn 3d": 43, "O 2p": 8, "the rest": 2}, "shares_within_0.3_eV_of_the_conduction_band_bottom_percent": {"Mn 3d": 39, "H 1s": 20, "Cl 3p": 2, "C 2p": 2, "O 2p": 1, "N 2p": 1, "the rest": 37}, "shares_of_the_highest_filled_state_percent": {"Mn 3d": 43, "Cl 3p": 43, "O 2p": 11, "the rest": 2}, "shares_of_the_lowest_empty_state_percent": {"H 1s": 36, "C 2p": 2, "Mn 3d": 2, "Cl 3p": 2, "N 2p": 1, "O 2p": 1, "the rest": 56}}, "structure": {"cell": {"a": 7.688, "b": 8.988, "c": 11.375, "beta": 90.06}, "sites": [["N", "4e", 0.0673, 0.1692, 0.2907], ["H", "4e", 0.0262, 0.6218, 0.2626], ["H", "4e", 0.0845, 0.1833, 0.9337], ["H", "4e", 0.1021, 0.6597, 0.6575], ["H", "4e", 0.1449, 0.086, 0.324], ["H", "4e", 0.0909, 0.6868, 0.0598], ["H", "4e", 0.1434, 0.235, 0.2377], ["H", "4e", 0.3195, 0.0099, 0.05], ["H", "4e", 0.297, 0.6694, 0.8759], ["H", "4e", 0.3389, 0.1744, 0.0917], ["H", "4e", 0.3222, 0.5229, 0.9485], ["Mn", "4e", 0.4659, -0.0045, 0.7513], ["C", "4e", 0.0159, 0.7402, 0.6161], ["O", "4e", 0.3334, 0.0721, 0.12], ["O", "4e", 0.3178, 0.5619, 0.8682], ["Cl", "4e", 0.238, 0.0861, 0.6103], ["Cl", "4e", 0.2383, 0.602, 0.3893], ["Cl", "4e", 0.4896, 0.2533, 0.3508]], "relaxed_in": "r²SCAN+U+rVV10 (U = 1.7 eV on Mn)", "starting_structure": "a calculated one from the Materials Project"}, "ground_state": {"method": "r²SCAN+U+rVV10", "program": "our DFT code", "energy_above_hull_meV_per_atom": 24, "magnetic_order": "antiferromagnetic"}, "run_times": {"this_property": ["Our DFT code, r²SCAN+U+rVV10 single point with density of states (72 atoms, 36 k-points, 280-point k-mesh for the density of states, spin-polarised): 11 min on 16 vCPUs (AMD EPYC)."]}}